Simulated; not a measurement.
{"series": "Al(CH3CH(CH2)CH3)(N(CH3)2)* → Al(N(CH3)2)* + CH3CH(CH2)CH3* (CH3CH(CH2)CH3 is isobutyl, C4H9), on the clean faces of conductors", "what_changes": "the face", "about": "These values are gathered from the members' own records, and the series may have further members that aren't given here. A pair of members is compared in the methods that have both. The methods disagree on it if two put it in opposite orders, each by more than any stated margin, and it's otherwise too close to tell if one is within that margin. Signs are counted likewise. A percentage is null where the mean size is within the margin. Agreement between methods doesn't show that they're right.", "quantities": [{"quantity": "the reaction's energy, in eV", "methods_and_checks": ["Plane-wave PAW DFT. rev-vdW-DF2 made the structures and vibrations, from starts that learned potentials proposed, and r²SCAN+rVV10, optB88-vdW and RPBE are single points on those structures. optB88-vdW is close kin to rev-vdW-DF2, so their agreement shows little, and RPBE has no dispersion, so it binds large fragments too weakly. A star marks what is adsorbed. Each fragment is alone in its cell on a clean face, where a film that grows is crowded and rough. Energies are electronic, with no zero-point energy unless they say so. Against 9 binding energies of H, O and small molecules on Ru, Rh and Ir, derived from measurements, the mean absolute error was 0.33 eV (29% of the mean size) in rev-vdW-DF2, 0.49 (43%) in r²SCAN+rVV10, 0.33 (29%) in optB88-vdW and 0.29 (25%) in RPBE. In rev-vdW-DF2, all of them were too strong. RPBE's error is mostly that of NH₃ and two alkanes, which it binds too weakly or not at all. In rev-vdW-DF2, 7 differences between them of over 0.2 eV (0.61 on average) were 25% off, and 100% had the right sign. So rev-vdW-DF2 missed our pass mark (0.2 eV and 25%, with differences under 50% off and 85% right in sign). Trends between faces are barely tested. No measured case had a halogen, a precursor or a large ligand, or was on Mo or a compound. In all 26 whole reactions that were checked against tabulated enthalpies (of metal halides, carbonyls and RuO₄), all four methods put the way from the gaseous precursor to the film too far uphill, by a mean 1.6 to 1.9 eV a molecule (47% to 57% of the mean size). Their spread doesn't show this error, and how it's shared among the steps is unknown."], "members": [{"member": "Al₃Sc(111)", "rev-vdW-DF2": 0.66, "r²SCAN+rVV10": 0.56, "optB88-vdW": 0.74, "RPBE": 0.42}, {"member": "Al₃Ta(110)", "rev-vdW-DF2": 0.83, "r²SCAN+rVV10": 0.99, "optB88-vdW": 0.83, "RPBE": 0.75}, {"member": "Al₃Ti(110)", "rev-vdW-DF2": 0.94, "r²SCAN+rVV10": 1.06, "optB88-vdW": 0.97, "RPBE": 0.88}, {"member": "D0₂₃-ZrAl₃(110)", "rev-vdW-DF2": 0.62, "r²SCAN+rVV10": 0.64, "optB88-vdW": 0.65, "RPBE": 0.48}, {"member": "γ-TiAl(110)", "rev-vdW-DF2": 0.86, "r²SCAN+rVV10": 0.97, "optB88-vdW": 0.87, "RPBE": 0.76}], "agreement": {"margin": 0.05, "all methods but RPBE": {"on_each_member's_sign": {"agree": 5, "disagree": 0}, "on_each_pair's_order": {"agree": 8, "disagree": 1, "too_close_to_tell": 1}}, "all methods": {"on_each_member's_sign": {"agree": 5, "disagree": 0}, "on_each_pair's_order": {"agree": 8, "disagree": 1, "too_close_to_tell": 1}}, "r²SCAN+rVV10 against rev-vdW-DF2": {"on_each_member's_sign": {"agree": 5, "disagree": 0}, "on_each_pair's_order": {"agree": 8, "disagree": 0, "too_close_to_tell": 2}, "mean_difference": 0.062, "mean_absolute_difference_as_percent_of_the_mean_size": 13.0, "mean_absolute_difference_in_changes_between_members_as_percent_of_their_mean_size": 73.8}, "optB88-vdW against rev-vdW-DF2": {"on_each_member's_sign": {"agree": 5, "disagree": 0}, "on_each_pair's_order": {"agree": 8, "disagree": 0, "too_close_to_tell": 2}, "mean_difference": 0.03, "mean_absolute_difference_as_percent_of_the_mean_size": 3.8, "mean_absolute_difference_in_changes_between_members_as_percent_of_their_mean_size": 21.4}, "RPBE against rev-vdW-DF2": {"on_each_member's_sign": {"agree": 5, "disagree": 0}, "on_each_pair's_order": {"agree": 8, "disagree": 0, "too_close_to_tell": 2}, "mean_difference": -0.124, "mean_absolute_difference_as_percent_of_the_mean_size": 15.9, "mean_absolute_difference_in_changes_between_members_as_percent_of_their_mean_size": 50.0}}}, {"quantity": "the barrier, as the rise from the reactants to the highest of them, the top and the products, in eV", "methods_and_checks": ["Plane-wave PAW DFT. rev-vdW-DF2 made the structures and vibrations, from starts that learned potentials proposed, and r²SCAN+rVV10, optB88-vdW and RPBE are single points on those structures. optB88-vdW is close kin to rev-vdW-DF2, so their agreement shows little, and RPBE has no dispersion, so it binds large fragments too weakly. A star marks what is adsorbed. Each fragment is alone in its cell on a clean face, where a film that grows is crowded and rough. Energies are electronic, with no zero-point energy unless they say so. Against 15 barriers of small molecules on Ru, Rh, Ir and NiAl, derived from measurements (three are those of functionals that match molecular beams, one of them RPBE), the mean absolute error was 0.41 eV (46% of the mean size) in rev-vdW-DF2, 0.50 (55%) in r²SCAN+rVV10, 0.35 (39%) in optB88-vdW and 0.16 (18%) in RPBE. On average rev-vdW-DF2 put the 7 from the gas 0.56 eV (77%) too low, the 5 splittings on the surface 0.29 eV (31%) too low and the 3 recombinations 0.28 eV (22%) too high. In rev-vdW-DF2, 29 differences between them of over 0.2 eV (0.87 on average) were 58% off, and 86% had the right sign. So rev-vdW-DF2 missed our pass mark (0.2 eV and 25%, with differences under 50% off and 85% right in sign). RPBE met it. Trends between faces are barely tested. No measured case had a halogen, a precursor or a large ligand, or was on Mo or a silicide. In all 26 whole reactions that were checked against tabulated enthalpies (of metal halides, carbonyls and RuO₄), all four methods put the way from the gaseous precursor to the film too far uphill, by a mean 1.6 to 1.9 eV a molecule (47% to 57% of the mean size). Their spread doesn't show this error, and how it's shared among the steps is unknown."], "members": [{"member": "Al₃Sc(111)", "rev-vdW-DF2": 1.4, "r²SCAN+rVV10": 1.5, "optB88-vdW": 1.42, "RPBE": 1.45}, {"member": "Al₃Ta(110)", "rev-vdW-DF2": 1.01, "r²SCAN+rVV10": 1.14, "optB88-vdW": 1.03, "RPBE": 1.16}, {"member": "Al₃Ti(110)", "note": "The minimum just after the top lies 0.20 eV below the products apart, so the way back from there is that much higher.", "rev-vdW-DF2": 0.94, "r²SCAN+rVV10": 1.06, "optB88-vdW": 0.97, "RPBE": 0.97}, {"member": "D0₂₃-ZrAl₃(110)", "rev-vdW-DF2": 0.83, "r²SCAN+rVV10": 0.84, "optB88-vdW": 0.88, "RPBE": 0.86}, {"member": "γ-TiAl(110)", "rev-vdW-DF2": 0.86, "r²SCAN+rVV10": 0.97, "optB88-vdW": 0.87, "RPBE": 0.84}], "agreement": {"margin": 0.05, "all methods but RPBE": {"on_each_member's_sign": {"agree": 5, "disagree": 0}, "on_each_pair's_order": {"agree": 9, "disagree": 0, "too_close_to_tell": 1}}, "all methods": {"on_each_member's_sign": {"agree": 5, "disagree": 0}, "on_each_pair's_order": {"agree": 9, "disagree": 0, "too_close_to_tell": 1}}, "r²SCAN+rVV10 against rev-vdW-DF2": {"on_each_member's_sign": {"agree": 5, "disagree": 0}, "on_each_pair's_order": {"agree": 9, "disagree": 0, "too_close_to_tell": 1}, "mean_difference": 0.094, "mean_absolute_difference_as_percent_of_the_mean_size": 9.3, "mean_absolute_difference_in_changes_between_members_as_percent_of_their_mean_size": 20.2}, "optB88-vdW against rev-vdW-DF2": {"on_each_member's_sign": {"agree": 5, "disagree": 0}, "on_each_pair's_order": {"agree": 9, "disagree": 0, "too_close_to_tell": 1}, "mean_difference": 0.026, "mean_absolute_difference_as_percent_of_the_mean_size": 2.6, "mean_absolute_difference_in_changes_between_members_as_percent_of_their_mean_size": 7.0}, "RPBE against rev-vdW-DF2": {"on_each_member's_sign": {"agree": 5, "disagree": 0}, "on_each_pair's_order": {"agree": 9, "disagree": 0, "too_close_to_tell": 1}, "mean_difference": 0.048, "mean_absolute_difference_as_percent_of_the_mean_size": 5.6, "mean_absolute_difference_in_changes_between_members_as_percent_of_their_mean_size": 27.9}}}]}